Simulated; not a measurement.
{"material": "MgS₀.₆₂₅Se₀.₃₇₅/GaAs₀.₇₅Sb₀.₂₅ on InP(110)", "family": "junctions between semiconductors of different families", "design": {"substrate": "InP", "face": "110", "first": "MgS0.625Se0.375", "second": "GaAs0.75Sb0.25"}, "junction": "MgS₀.₆₂₅Se₀.₃₇₅/GaAs₀.₇₅Sb₀.₂₅ on InP(110)", "substrate": "InP", "face": "110", "method": "VASP 6.6.1, with our DFT code for an unfolding. Each layer is strained to the substrate's lattice and relaxed in r²SCAN+rVV10. Its band edges are HSE06's, plus the shift that spin–orbit coupling gives the valence edge in r²SCAN. A superlattice of the two, relaxed in r²SCAN, lines them up. An alloy's conduction edge is the centre of its lowest unfolded valley. In the second layer, high levels have a lower weight in that centre, which falls to nothing between 1.2 and 1.6 eV above the mean energy of the lower half of the valley's weight. In both layers, the small cell gives only each valley's mean over its equivalent points, which is split as the same strain splits it in the parent crystals, by their HSE06 runs. A parent with no gap, or with no run under this sign of strain, takes a similar crystal's splitting. An alloy's valence edge comes from the centre of its cell's three top levels, split again by the standard three-band formula, with its parents' calculated splitting under this strain and the cell's own strength of spin–orbit coupling. In the first layer, our DFT code unfolded the small cell's top levels in HSE06, to see which belong to Γ. In the first layer, the three that do aren't the highest three, so their centre is taken, which lies 0.073 eV lower.", "check_against_measurements": {"summary": "Against 14 measured junctions between families, the barrier for holes missed by 0.38 eV on average and by up to 0.75. Ten have germanium or its tin alloy as one side, six of them from one laboratory, and all ten steps came out too large in size. Only two join a III–V to a II–VI, and both came out about 0.2 eV too small. The other two, with silicon and copper chloride, came out 0.6 eV too small, and silicon-rich layers were left out of these rules after that was seen. Ten were measured on (001), where the offset depends on the interface's make-up, and all were calculated on (110). Barriers for electrons missed by 0.34 on average, their changes were no better than predicting none, and the gaps weren't scored.", "properties": {"barrier for holes": {"bar": "missed, with values 0.38 eV off on average against a bar of 0.34, though its error in a change is 0.17 where predicting no change has 0.49", "least_change_taken_as_resolved": "0.65 eV"}}, "failed": {"barrier for electrons": "an error in a change of 0.34 eV, against a bar of 0.17 and 0.33 for predicting no change"}}, "limits": "The atoms are at rest and the interfaces abrupt. Each layer is taken as coherent and uniform, whether or not it could be grown so. This method's gaps are mostly too small, by up to about 0.3 eV in cubic III–V compounds, 0.5 in cubic II–VI ones and 0.9 in ZnO, so it can close a narrow gap that is really open. Real interfaces between families mix and dope each other, which is left out. Against the centre of the top levels in cells of 256 atoms, in r²SCAN without spin–orbit coupling, an alloy's valence edge was mostly within 0.04 eV, but up to 0.12 too low in alloys of very unlike anions, whose highest, partly localised level lay up to 0.18 above it. The small cell also mixes the valleys, so the conduction edge can lie 0.3 eV or more above the cell's lowest level, and is then uncertain by about 0.1. In the first layer, the valence edge rests on which three levels are taken, so it's less sure than usual, and so are the gap and the barrier for holes. In the first layer, the spin–orbit shift is worked out from the small cell's three highest levels, though one of them is folded from another wave vector, so it's only approximate. The check against measurements was made without the lower weight of high levels, the parents' splitting of the valleys or the unfolding of the top levels, so it doesn't test those steps.", "definition": "A barrier is the step in energy that a carrier meets in passing from the first layer into the second, as the mean of the superlattice's two interfaces. For electrons it is the second layer's conduction edge less the first's, and for holes the first layer's valence edge less the second's.", "barriers_eV": {"HSE06": {"electrons": -0.783, "holes": -2.311}, "HSE06 with spin–orbit coupling": {"electrons": -0.783, "holes": -2.37}}, "alignment_as_calculated": "of type I, with both carriers in the second layer", "first_layer": {"material": "MgS0.625Se0.375", "cell": "one special quasirandom structure of 32 atoms", "unstrained_a_by_Vegards_law_A": 5.755, "mean_strain_in_plane_percent": 2.26, "strain_along_growth_axis_percent": -1.92, "mean_tensile_stress_in_plane_GPa": 2.1, "mean_bond_lengths_A": {"Mg–S": 2.479, "Mg–Se": 2.575}, "band_gap_eV": {"HSE06": 3.684, "HSE06 with spin–orbit coupling": 3.654}, "HSE06_valleys_above_conduction_edge_eV": {"Γ": [0.0], "X": [0.6, 0.6, 0.62], "Δ": [0.79, 0.79, 0.79], "L": [1.65, 1.65, 1.81, 1.81]}, "splitting_of_top_two_valence_bands_from_its_parents_under_this_strain_eV": 0.175, "small_cells_own_highest_level_above_the_valence_edge_eV": 0.123, "structure_before_relaxing": {"cell_A": [[8.323, 0.0, 0.0], [0.0, 11.77, 0.0], [0.0, 0.0, 8.03]], "symbols": ["Mg", "S", "Mg", "S", "Mg", "S", "Mg", "S", "Mg", "S", "Mg", "S", "Mg", "S", "Mg", "Se", "Mg", "S", "Mg", "S", "Mg", "S", "Mg", "Se", "Mg", "Se", "Mg", "Se", "Mg", "Se", "Mg", "Se"], "positions_A": [[0.0, 0.0, 1.004], [0.0, 1.471, 3.011], [2.081, 2.942, 3.011], [2.081, 4.414, 1.004], [0.0, 0.0, 5.019], [0.0, 1.471, 7.027], [2.081, 2.942, 7.027], [2.081, 4.414, 5.019], [0.0, 5.885, 1.004], [0.0, 7.356, 3.011], [2.081, 8.828, 3.011], [2.081, 10.299, 1.004], [0.0, 5.885, 5.019], [0.0, 7.356, 7.027], [2.081, 8.828, 7.027], [2.081, 10.299, 5.019], [4.161, 0.0, 1.004], [4.161, 1.471, 3.011], [6.242, 2.942, 3.011], [6.242, 4.414, 1.004], [4.161, 0.0, 5.019], [4.161, 1.471, 7.027], [6.242, 2.942, 7.027], [6.242, 4.414, 5.019], [4.161, 5.885, 1.004], [4.161, 7.356, 3.011], [6.242, 8.828, 3.011], [6.242, 10.299, 1.004], [4.161, 5.885, 5.019], [4.161, 7.356, 7.027], [6.242, 8.828, 7.027], [6.242, 10.299, 5.019]]}, "structure_after_relaxing": {"cell_A": [[8.323, 0.0, 0.0], [0.0, 11.77, 0.0], [0.0, 0.0, 7.983]], "symbols": ["Mg", "S", "Mg", "S", "Mg", "S", "Mg", "S", "Mg", "S", "Mg", "S", "Mg", "S", "Mg", "Se", "Mg", "S", "Mg", "S", "Mg", "S", "Mg", "Se", "Mg", "Se", "Mg", "Se", "Mg", "Se", "Mg", "Se"], "positions_A": [[0.063, 0.041, 0.999], [0.02, 1.541, 2.963], [2.076, 2.944, 2.992], [2.056, 4.392, 0.997], [-0.002, 0.143, 4.989], [0.021, 1.54, 7.015], [2.077, 2.943, 6.987], [2.054, 4.394, 4.99], [0.005, 5.814, 0.996], [0.029, 7.327, 2.969], [2.017, 8.832, 2.933], [2.066, 10.362, 1.001], [0.069, 5.894, 4.989], [0.029, 7.33, 7.008], [2.018, 8.832, 7.052], [2.058, 10.37, 4.992], [4.098, 0.033, 0.998], [4.139, 1.535, 2.971], [6.245, 2.875, 2.915], [6.264, 4.399, 0.995], [4.163, 0.093, 4.988], [4.14, 1.533, 7.006], [6.245, 2.872, 7.057], [6.269, 4.395, 4.988], [4.156, 5.705, 0.997], [4.132, 7.338, 2.97], [6.306, 8.731, 2.992], [6.256, 10.352, 1.0], [4.095, 5.781, 4.991], [4.136, 7.342, 7.009], [6.309, 8.74, 6.986], [6.264, 10.355, 4.987]]}}, "second_layer": {"material": "GaAs0.75Sb0.25", "cell": "one special quasirandom structure of 32 atoms", "unstrained_a_by_Vegards_law_A": 5.766, "mean_strain_in_plane_percent": 2.06, "strain_along_growth_axis_percent": -0.92, "mean_tensile_stress_in_plane_GPa": 2.9, "mean_bond_lengths_A": {"Ga–As": 2.493, "Ga–Sb": 2.623}, "band_gap_eV": {"HSE06": 0.591, "HSE06 with spin–orbit coupling": 0.501}, "HSE06_valleys_above_conduction_edge_eV": {"Γ": [0.0], "L": [0.44, 0.44, 0.72, 0.72], "Δ": [1.02, 1.02, 1.07], "X": [1.12, 1.12, 1.09]}, "splitting_of_top_two_valence_bands_from_its_parents_under_this_strain_eV": 0.169, "small_cells_own_highest_level_above_the_valence_edge_eV": -0.007, "structure_before_relaxing": {"cell_A": [[8.323, 0.0, 0.0], [0.0, 11.77, 0.0], [0.0, 0.0, 8.055]], "symbols": ["Ga", "As", "Ga", "As", "Ga", "As", "Ga", "As", "Ga", "As", "Ga", "As", "Ga", "Sb", "Ga", "As", "Ga", "As", "Ga", "As", "Ga", "Sb", "Ga", "Sb", "Ga", "As", "Ga", "As", "Ga", "Sb", "Ga", "As"], "positions_A": [[0.0, 0.0, 1.007], [0.0, 1.471, 3.021], [2.081, 2.942, 3.021], [2.081, 4.414, 1.007], [0.0, 0.0, 5.034], [0.0, 1.471, 7.048], [2.081, 2.942, 7.048], [2.081, 4.414, 5.034], [0.0, 5.885, 1.007], [0.0, 7.356, 3.021], [2.081, 8.828, 3.021], [2.081, 10.299, 1.007], [0.0, 5.885, 5.034], [0.0, 7.356, 7.048], [2.081, 8.828, 7.048], [2.081, 10.299, 5.034], [4.161, 0.0, 1.007], [4.161, 1.471, 3.021], [6.242, 2.942, 3.021], [6.242, 4.414, 1.007], [4.161, 0.0, 5.034], [4.161, 1.471, 7.048], [6.242, 2.942, 7.048], [6.242, 4.414, 5.034], [4.161, 5.885, 1.007], [4.161, 7.356, 3.021], [6.242, 8.828, 3.021], [6.242, 10.299, 1.007], [4.161, 5.885, 5.034], [4.161, 7.356, 7.048], [6.242, 8.828, 7.048], [6.242, 10.299, 5.034]]}, "structure_after_relaxing": {"cell_A": [[8.323, 0.0, 0.0], [0.0, 11.77, 0.0], [0.0, 0.0, 8.079]], "symbols": ["Ga", "As", "Ga", "As", "Ga", "As", "Ga", "As", "Ga", "As", "Ga", "As", "Ga", "Sb", "Ga", "As", "Ga", "As", "Ga", "As", "Ga", "Sb", "Ga", "Sb", "Ga", "As", "Ga", "As", "Ga", "Sb", "Ga", "As"], "positions_A": [[0.014, -0.006, 1.035], [0.012, 1.46, 3.014], [2.076, 2.887, 3.021], [2.065, 4.397, 1.054], [0.001, 0.017, 5.026], [0.019, 1.459, 7.088], [1.998, 2.998, 7.074], [2.058, 4.397, 5.002], [0.002, 5.816, 1.111], [0.019, 7.387, 3.006], [2.067, 8.816, 3.011], [2.067, 10.34, 1.061], [0.091, 5.901, 4.941], [0.015, 7.396, 7.084], [2.078, 8.998, 7.087], [2.067, 10.334, 5.002], [4.149, -0.082, 1.106], [4.146, 1.448, 3.014], [6.24, 2.808, 2.959], [6.259, 4.388, 1.07], [4.162, -0.065, 4.949], [4.156, 1.463, 7.081], [6.342, 2.93, 7.165], [6.255, 4.409, 5.014], [4.159, 5.802, 1.095], [4.143, 7.378, 3.013], [6.258, 8.793, 3.028], [6.255, 10.33, 1.056], [4.06, 5.874, 4.961], [4.143, 7.399, 7.083], [6.242, 8.974, 7.064], [6.257, 10.334, 4.998]]}}, "superlattice_before_relaxing": {"cell_A": [[8.323, 0.0, 0.0], [0.0, 11.77, 0.0], [0.0, 0.0, 32.124]], "symbols": ["Mg", "S", "Mg", "S", "Mg", "S", "Mg", "S", "Mg", "S", "Mg", "S", "Mg", "S", "Mg", "Se", "Mg", "S", "Mg", "S", "Mg", "S", "Mg", "Se", "Mg", "Se", "Mg", "Se", "Mg", "Se", "Mg", "Se", "Mg", "S", "Mg", "S", "Mg", "S", "Mg", "S", "Mg", "S", "Mg", "S", "Mg", "S", "Mg", "Se", "Mg", "S", "Mg", "S", "Mg", "S", "Mg", "Se", "Mg", "Se", "Mg", "Se", "Mg", "Se", "Mg", "Se", "Ga", "As", "Ga", "As", "Ga", "As", "Ga", "As", "Ga", "As", "Ga", "As", "Ga", "Sb", "Ga", "As", "Ga", "As", "Ga", "As", "Ga", "Sb", "Ga", "Sb", "Ga", "As", "Ga", "As", "Ga", "Sb", "Ga", "As", "Ga", "As", "Ga", "As", "Ga", "As", "Ga", "As", "Ga", "As", "Ga", "As", "Ga", "Sb", "Ga", "As", "Ga", "As", "Ga", "As", "Ga", "Sb", "Ga", "Sb", "Ga", "As", "Ga", "As", "Ga", "Sb", "Ga", "As"], "positions_A": [[0.063, 0.041, 0.999], [0.02, 1.541, 2.963], [2.076, 2.944, 2.992], [2.056, 4.392, 0.997], [8.321, 0.143, 4.989], [0.021, 1.54, 7.015], [2.077, 2.943, 6.987], [2.054, 4.394, 4.99], [0.005, 5.814, 0.996], [0.029, 7.327, 2.969], [2.017, 8.832, 2.933], [2.066, 10.362, 1.001], [0.069, 5.894, 4.989], [0.029, 7.33, 7.008], [2.018, 8.832, 7.052], [2.058, 10.37, 4.992], [4.098, 0.033, 0.998], [4.139, 1.535, 2.971], [6.245, 2.875, 2.915], [6.264, 4.399, 0.995], [4.163, 0.093, 4.988], [4.14, 1.533, 7.006], [6.245, 2.872, 7.057], [6.269, 4.395, 4.988], [4.156, 5.705, 0.997], [4.132, 7.338, 2.97], [6.306, 8.731, 2.992], [6.256, 10.352, 1.0], [4.095, 5.781, 4.991], [4.136, 7.342, 7.009], [6.309, 8.74, 6.986], [6.264, 10.355, 4.987], [0.063, 0.041, 8.982], [0.02, 1.541, 10.946], [2.076, 2.944, 10.975], [2.056, 4.392, 8.98], [8.321, 0.143, 12.972], [0.021, 1.54, 14.998], [2.077, 2.943, 14.969], [2.054, 4.394, 12.972], [0.005, 5.814, 8.978], [0.029, 7.327, 10.951], [2.017, 8.832, 10.915], [2.066, 10.362, 8.984], [0.069, 5.894, 12.972], [0.029, 7.33, 14.991], [2.018, 8.832, 15.035], [2.058, 10.37, 12.974], [4.098, 0.033, 8.981], [4.139, 1.535, 10.954], [6.245, 2.875, 10.898], [6.264, 4.399, 8.977], [4.163, 0.093, 12.971], [4.14, 1.533, 14.989], [6.245, 2.872, 15.04], [6.269, 4.395, 12.97], [4.156, 5.705, 8.98], [4.132, 7.338, 10.953], [6.306, 8.731, 10.975], [6.256, 10.352, 8.983], [4.095, 5.781, 12.974], [4.136, 7.342, 14.992], [6.309, 8.74, 14.968], [6.264, 10.355, 12.969], [0.014, 11.764, 17.0], [0.012, 1.46, 18.98], [2.076, 2.887, 18.987], [2.065, 4.397, 17.02], [0.001, 0.017, 20.991], [0.019, 1.459, 23.053], [1.998, 2.998, 23.039], [2.058, 4.397, 20.967], [0.002, 5.816, 17.076], [0.019, 7.387, 18.972], [2.067, 8.816, 18.976], [2.067, 10.34, 17.026], [0.091, 5.901, 20.906], [0.015, 7.396, 23.049], [2.078, 8.998, 23.053], [2.067, 10.334, 20.967], [4.149, 11.688, 17.071], [4.146, 1.448, 18.979], [6.24, 2.808, 18.924], [6.259, 4.388, 17.036], [4.162, 11.705, 20.914], [4.156, 1.463, 23.046], [6.342, 2.93, 23.13], [6.255, 4.409, 20.979], [4.159, 5.802, 17.06], [4.143, 7.378, 18.978], [6.258, 8.793, 18.993], [6.255, 10.33, 17.021], [4.06, 5.874, 20.926], [4.143, 7.399, 23.048], [6.242, 8.974, 23.03], [6.257, 10.334, 20.963], [0.014, 11.764, 25.079], [0.012, 1.46, 27.059], [2.076, 2.887, 27.066], [2.065, 4.397, 25.099], [0.001, 0.017, 29.071], [0.019, 1.459, 31.132], [1.998, 2.998, 31.118], [2.058, 4.397, 29.046], [0.002, 5.816, 25.156], [0.019, 7.387, 27.051], [2.067, 8.816, 27.056], [2.067, 10.34, 25.106], [0.091, 5.901, 28.986], [0.015, 7.396, 31.129], [2.078, 8.998, 31.132], [2.067, 10.334, 29.047], [4.149, 11.688, 25.151], [4.146, 1.448, 27.058], [6.24, 2.808, 27.004], [6.259, 4.388, 25.115], [4.162, 11.705, 28.994], [4.156, 1.463, 31.126], [6.342, 2.93, 31.21], [6.255, 4.409, 29.058], [4.159, 5.802, 25.14], [4.143, 7.378, 27.057], [6.258, 8.793, 27.073], [6.255, 10.33, 25.101], [4.06, 5.874, 29.005], [4.143, 7.399, 31.127], [6.242, 8.974, 31.109], [6.257, 10.334, 29.042]]}, "superlattice_after_relaxing": {"cell_A": [[8.323, 0.0, 0.0], [0.0, 11.77, 0.0], [0.0, 0.0, 32.124]], "symbols": ["Mg", "S", "Mg", "S", "Mg", "S", "Mg", "S", "Mg", "S", "Mg", "S", "Mg", "S", "Mg", "Se", "Mg", "S", "Mg", "S", "Mg", "S", "Mg", "Se", "Mg", "Se", "Mg", "Se", "Mg", "Se", "Mg", "Se", "Mg", "S", "Mg", "S", "Mg", "S", "Mg", "S", "Mg", "S", "Mg", "S", "Mg", "S", "Mg", "Se", "Mg", "S", "Mg", "S", "Mg", "S", "Mg", "Se", "Mg", "Se", "Mg", "Se", "Mg", "Se", "Mg", "Se", "Ga", "As", "Ga", "As", "Ga", "As", "Ga", "As", "Ga", "As", "Ga", "As", "Ga", "Sb", "Ga", "As", "Ga", "As", "Ga", "As", "Ga", "Sb", "Ga", "Sb", "Ga", "As", "Ga", "As", "Ga", "Sb", "Ga", "As", "Ga", "As", "Ga", "As", "Ga", "As", "Ga", "As", "Ga", "As", "Ga", "As", "Ga", "Sb", "Ga", "As", "Ga", "As", "Ga", "As", "Ga", "Sb", "Ga", "Sb", "Ga", "As", "Ga", "As", "Ga", "Sb", "Ga", "As"], "positions_A": [[0.081, -0.021, 1.019], [0.026, 1.381, 3.035], [2.073, 2.767, 3.001], [2.048, 4.24, 0.985], [8.329, -0.057, 5.029], [0.021, 1.359, 7.043], [2.071, 2.769, 7.013], [2.055, 4.222, 5.006], [0.003, 5.654, 1.153], [0.02, 7.161, 3.097], [2.006, 8.623, 2.911], [2.043, 10.241, 1.025], [0.071, 5.715, 5.084], [0.021, 7.171, 7.072], [2.014, 8.656, 7.057], [2.066, 10.176, 4.979], [4.084, -0.166, 1.225], [4.137, 1.385, 3.122], [6.249, 2.679, 2.964], [6.283, 4.224, 1.036], [4.156, -0.083, 5.092], [4.137, 1.365, 7.079], [6.249, 2.7, 7.071], [6.267, 4.231, 5.011], [4.166, 5.561, 1.025], [4.141, 7.167, 3.02], [6.313, 8.566, 2.967], [6.279, 10.254, 0.999], [4.091, 5.616, 5.043], [4.139, 7.18, 7.054], [6.308, 8.591, 6.998], [6.257, 10.183, 4.976], [0.068, -0.118, 9.021], [0.022, 1.365, 10.994], [2.071, 2.769, 10.986], [2.056, 4.231, 9.001], [8.322, -0.039, 13.022], [0.007, 1.383, 15.063], [2.078, 2.81, 15.013], [2.053, 4.219, 12.979], [-0.0, 5.656, 9.033], [0.022, 7.163, 11.001], [2.012, 8.649, 10.912], [2.059, 10.185, 8.987], [0.067, 5.711, 13.009], [0.007, 7.212, 14.996], [2.005, 8.699, 15.022], [2.058, 10.206, 12.945], [4.087, -0.147, 9.036], [4.135, 1.364, 10.994], [6.247, 2.692, 10.914], [6.265, 4.226, 8.996], [4.158, -0.079, 13.0], [4.149, 1.378, 15.011], [6.239, 2.76, 15.049], [6.269, 4.227, 12.952], [4.162, 5.554, 9.031], [4.137, 7.173, 11.017], [6.308, 8.583, 10.999], [6.257, 10.192, 9.0], [4.095, 5.598, 13.033], [4.155, 7.245, 15.015], [6.319, 8.697, 15.051], [6.261, 10.207, 12.981], [0.013, 11.805, 17.073], [0.012, 1.642, 18.938], [2.071, 3.089, 18.965], [2.079, 4.543, 16.985], [-0.001, 0.202, 20.956], [0.021, 1.641, 23.016], [1.998, 3.178, 23.017], [2.055, 4.574, 20.95], [0.001, 5.926, 17.042], [0.014, 7.585, 18.88], [2.073, 9.025, 18.967], [2.074, 10.432, 16.959], [0.088, 6.079, 20.821], [0.016, 7.567, 22.986], [2.079, 9.174, 23.031], [2.066, 10.52, 20.957], [4.146, 11.805, 17.015], [4.144, 1.637, 18.878], [6.244, 3.014, 18.875], [6.24, 4.546, 16.953], [4.162, 11.895, 20.837], [4.156, 1.641, 22.989], [6.344, 3.108, 23.115], [6.256, 4.578, 20.955], [4.158, 5.912, 17.122], [4.143, 7.577, 18.948], [6.246, 9.006, 18.993], [6.245, 10.441, 16.988], [4.062, 6.046, 20.88], [4.143, 7.571, 23.004], [6.242, 9.146, 23.008], [6.256, 10.519, 20.96], [0.015, 11.943, 25.034], [0.012, 1.636, 27.011], [2.078, 3.062, 27.039], [2.066, 4.573, 25.074], [0.004, 0.199, 29.019], [0.041, 1.585, 31.077], [2.013, 3.059, 30.974], [2.068, 4.587, 29.012], [0.002, 5.993, 25.112], [0.017, 7.556, 27.015], [2.066, 8.986, 27.031], [2.067, 10.516, 25.083], [0.098, 6.089, 28.971], [0.029, 7.491, 31.168], [2.078, 9.082, 31.027], [2.068, 10.516, 29.02], [4.151, 11.867, 25.105], [4.149, 1.624, 27.021], [6.242, 2.993, 27.004], [6.259, 4.564, 25.1], [4.163, 11.894, 28.969], [4.14, 1.536, 31.169], [6.335, 2.967, 31.104], [6.248, 4.603, 29.064], [4.16, 5.976, 25.097], [4.145, 7.556, 27.005], [6.258, 8.97, 27.029], [6.258, 10.508, 25.067], [4.056, 6.086, 28.969], [4.134, 7.502, 31.148], [6.247, 9.004, 30.928], [6.259, 10.515, 28.992]]}, "run_times": ["HSE06 levels of the 32-atom cell in our DFT code (32 atoms): 17 s on 16 vCPUs (AMD EPYC)."]}